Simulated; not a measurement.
{"formula": "Sc5Ru6Al", "space_group": "Immm", "property": "optical response and colour of a metal", "method": {"name": "r²SCAN", "program": "dft", "known_error": "In our tests on 21 metals, its reflectance near 633 nm missed the measured one by 4 percentage points in the median, but by 19 to 28 in copper, TiN and AuAl₂, and in an earlier test by 38 in VN."}, "notes": ["The spectrum is that of independent particles, without local fields or spin–orbit coupling. The free electrons' damping isn't calculated, but taken as 0.1 eV. The transitions between bands are smeared by 0.1 eV, and their lifetimes, which would smooth peaks and dips, are left out.", "A reflectance is a flat surface's at normal incidence, and the colour is that of its mirror reflection in daylight. They and ε are means over polarisations. The film is free-standing and has that mean ε, and the sunlight is AM1.5G. The sphere is far smaller than the wavelength, and a value for a range is a mean over photon energy. The dip is the lowest clear local minimum from 390 to 750 nm, and its place is only rough.", "The lowest plasmon is taken as the first energy at which ε₁ rises through zero with an ε₂ under 2, or under 5 if that zero is sharp. The strongest peak of energy loss can lie far higher. Over 8 eV ε₁ often grazes zero, so the plasmon can be many eV wide, and another zero could have counted. Its energy hasn't been tested against measurement."], "structure": {"cell": {"a": 4.46, "b": 6.325, "c": 13.412}, "sites": [["Sc", "2a", 0, 0, 0], ["Sc", "4i", 0, 0, 0.3381], ["Sc", "4j", 0.5, 0, 0.1678], ["Ru", "4h", 0, 0.2437, 0.5], ["Ru", "8l", 0, 0.2535, 0.1631], ["Al", "2d", 0.5, 0, 0.5]], "relaxed_in": "r²SCAN", "starting_structure": "a calculated one from the Alexandria database"}, "values": {"unscreened_plasma_energy_of_free_electrons_eV": 4.63, "least_unscreened_plasma_energy_over_polarisations_eV": 3.63, "polarisation_of_plasmon_and_onset": "along b", "lowest_plasmon_eV": 11.71, "interband_onset_eV": null, "reflectance_percent": {"450 nm": 42, "550 nm": 33, "633 nm": 39, "650 nm": 45}, "permittivity_at_633_nm": {"ε1": -1.0, "ε2": 6.5}, "dip_in_reflectance": {"wavelength_nm": 580, "reflectance_percent": 30}, "interband_ε2": {"0.5 eV": 156, "0.75 eV": 61, "1 eV": 26, "1.25 eV": 13, "1.5 eV": 8.5, "2 eV": 6.2, "3 eV": 14, "5 eV": 14}, "plasmonic_quality_−ε1/ε2_at_633_nm": 0.16, "colour_CIELAB": {"L*": 65, "a*": 3, "b*": -9, "C*": 9}, "sunlight_absorbed_by_an_opaque_piece_percent": 38, "daylight_through_a_10_nm_film_percent": 45, "width_of_hyperbolic_range_eV": 0.0, "absorption_of_a_small_sphere_in_water_um2_per_um3": {"400 to 700 nm": 17, "700 to 1350 nm": 6.3}, "mean_interband_ε2_from_800_to_2500_nm": 42}, "ground_state": {"method": "r²SCAN", "program": "dft", "energy_above_hull_meV_per_atom": 9, "magnetic_order": "none"}, "notes_on_the_results": {"notes": ["The free electrons' plasma energy is 4.63 eV (3.8 along a, 6.0 along b and 3.6 along c). The plasmon is given for light polarised along b, where the crystal conducts best. That polarisation's ε₁ first rises through zero at 1.95 eV, but with an ε₂ of 6.7 that is too damped to count as a plasmon. The lowest zero that is sharp, or has little loss, is the plasmon at 11.71 eV.", "Up to 8 eV, the mean ε₂ of the transitions between bands has a local peak of 19 at 4.6 eV. For light polarised along b, the ε₂ of the transitions between bands is already over 1 at 0.3 eV, the lowest energy that is looked at, so no onset is given. A clear window, in which it stays under 1 just above the plasmon, is looked for only where the plasmon lies under 5 eV.", "At 633 nm, by axis, ε is −1.1 + 6.6i along a, 0.31 + 6.7i along b and −2.3 + 6.2i along c. Depending on the polarisation, it reflects 39% along a, 35% along b and 44% along c, a contrast of 10 points by the unrounded values.", "Between 0.5 and 5 eV, a small sphere of it in water absorbs with its most prominent peak at 1.90 eV, where its cross-section for each volume is 29 μm² per μm³ and ε is −3.8 + 6.5i for the polarisation that absorbs most. By 5 eV that cross-section has risen further, to 36. The sphere's plasmon needs ε₁ near −3.5 and a small ε₂.", "From 4.30 eV to 4.57 eV, ε₁ is negative for one polarisation and positive for another, and that is the widest of several such stretches. But to count as hyperbolic it has to be larger in size than ε₂ in both, and no such range is 0.05 eV wide. Within that stretch it comes nearest at 4.48 eV, where ε is −0.53 + 18i along a, 1.4 + 18i along b and −1.3 + 18i along c."]}, "run_times": {"this_property": ["r²SCAN single point with independent-particle optics (12 atoms, 320 k-points, 160-point k-mesh for the optics, 192 bands, k·p interpolation between the k-points): 3.2 min on 4 vCPUs (AMD EPYC)."]}}